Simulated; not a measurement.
{"formula": "Rb2MoAs2O9", "space_group": "P-1", "property": "spin–orbit splittings at the band edges", "method": {"name": "r²SCAN with spin–orbit coupling", "program": "dft", "known_error": "In our tests on 11 semiconductors with no atom heavier than tellurium, r²SCAN's split-off energies were typically 5% under the measured ones (in Carrier and Wei, arXiv:cond-mat/0403409), while its gaps are usually too narrow, and its spin splittings have had only one test against measurement (Sakano et al., arXiv:1205.3005)."}, "notes": ["The bands, and so the gap, were made self-consistent with spin–orbit coupling, with no atom moved.", "The crystal has an inversion, which with time reversal keeps every level twofold, so no band's spins are split.", "Coordinates of k are in the reciprocal axes of the conventional cell.", "The remaining notes are on the crystal's structure and ground state.", "In a wide-gap oxide of Ti, V, Nb, Ta, Mo or W, the gap in r²SCAN is typically 0 to 15% below the measured edge of absorption, by our tests."], "structure": {"cell": {"a": 7.638, "b": 7.589, "c": 9.003, "alpha": 70.05, "beta": 76.91, "gamma": 88.49}, "sites": [["Rb", "2i", 0.0723, 0.2618, 0.1588], ["Rb", "2i", 0.1888, 0.3249, 0.6252], ["Mo", "2i", 0.4286, 0.7295, 0.7511], ["As", "2i", 0.314, 0.8506, 0.4028], ["As", "2i", 0.329, 0.6694, 0.1383], ["O", "2i", 0.1114, 0.7488, 0.4788], ["O", "2i", 0.1228, 0.7109, 0.1175], ["O", "2i", 0.2734, 0.5417, 0.8378], ["O", "2i", 0.2941, 0.9166, 0.7273], ["O", "2i", 0.3292, 0.0838, 0.3535], ["O", "2i", 0.3486, 0.4492, 0.2611], ["O", "2i", 0.419, 0.8185, 0.2182], ["O", "2i", 0.4578, 0.7379, 0.5219], ["O", "2i", 0.4862, 0.7215, 0.9582]], "relaxed_in": "r²SCAN", "starting_structure": "a calculated one from the Materials Project"}, "values": {"r²SCAN_gap_without_the_coupling_eV": 3.13, "r²SCAN_gap_with_the_coupling_eV": 3.13, "valence_top_at": "zone-boundary point k = (0.5, 0.5, 0.5)", "conduction_bottom_at": "zone-boundary point k = (0, 0.5, 0.5)", "valence_spin_splitting_meV": 0, "valence_spin_splitting_coefficient_α_eV_Å": 0, "conduction_spin_splitting_meV": 0, "conduction_spin_splitting_coefficient_α_eV_Å": 0}, "ground_state": {"method": "r²SCAN", "program": "dft", "energy_above_hull_meV_per_atom": 0, "magnetic_order": "none"}, "notes_on_the_results": {"notes": ["Without the coupling, neither edge is a threefold level that lies clear of the other bands, so no split-off energy is given."]}, "run_times": {"this_property": ["r²SCAN+SOC single point with band energies (28 atoms, 3×3×3 k-mesh, with a search for the band edges over many further k-points): 37 s on 16 vCPUs (AMD EPYC)."]}}